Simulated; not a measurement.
{"formula": "C16H14K2N6O5", "space_group": "C2", "property": "large polarons", "method": {"name": "r²SCAN+rVV10, by Fröhlich's model and Feynman's solution of it, from the band masses, the Born charges and the vibrations at Γ, with the response to a field in r²SCAN", "program": "dft", "known_error": "In our tests on six simple semiconductors and halides, the electrons' coupling lay within 20% of the value that follows from measurements in five (listed by Devreese, arXiv:cond-mat/0004497) and was half of it in CuCl (whose measured phonon we took from memory), and holes, edges of d or f bands and compounds of Pb, Bi or Po weren't tested."}, "notes": ["Masses are in electron masses, at the polar phonons' energy from each band edge, and α is the Fröhlich coupling. The model leaves out short-range forces, which can trap a carrier whatever its α.", "Here k is in the reciprocal vectors of the cell that is given.", "The remaining notes are on the crystal's structure and ground state.", "The gap in r²SCAN+rVV10 is typically 20 to 30% too narrow, by our tests."], "caution": "Some of these results are doubtful; see the notes after them.", "values": {"electron_frohlich_coupling": 5.63, "electron_polaron_binding_meV": null, "electron_polaron_mass_m_e": null, "hole_frohlich_coupling": 9.95, "hole_polaron_binding_meV": null, "hole_polaron_mass_m_e": null, "mean_longitudinal_polar_phonon_meV": 29}, "structure": {"cell": {"a": 11.877, "b": 4.532, "c": 17.212, "beta": 106.69}, "sites": [["K", "4c", 0.1185, -0.0122, 0.9302], ["C", "4c", 0.0072, 0.7116, 0.3872], ["C", "4c", 0.0297, 0.8861, 0.3263], ["C", "4c", 0.0978, 0.5344, 0.4312], ["C", "4c", 0.1403, 0.8798, 0.312], ["C", "4c", 0.1925, 0.9543, 0.1283], ["C", "4c", 0.212, 0.1414, 0.2056], ["C", "4c", 0.2085, 0.5306, 0.4161], ["C", "4c", 0.2326, 0.7027, 0.3564], ["O", "2a", 0, 0.3696, 0], ["O", "4c", 0.1082, 0.7758, 0.1118], ["O", "4c", 0.2365, 0.5003, 0.9119], ["N", "4c", 0.021, 0.1909, 0.228], ["N", "4c", 0.0404, 0.0805, 0.7274], ["N", "4c", 0.1301, 0.0757, 0.2508], ["H", "4c", 0.0485, 0.5034, 0.0409], ["H", "4c", 0.0779, 0.7132, 0.6014], ["H", "4c", 0.0848, 0.3916, 0.4784], ["H", "4c", 0.2024, 0.374, 0.1886], ["H", "4c", 0.1835, 0.1964, 0.6567], ["H", "4c", 0.1987, 0.6042, 0.7557], ["H", "4c", 0.2239, 0.8877, 0.547]], "relaxed_in": "r²SCAN+rVV10", "starting_structure": "a measured one from the Crystallography Open Database"}, "ground_state": {"method": "r²SCAN+rVV10", "program": "dft", "energy_above_hull_meV_per_atom": 212, "magnetic_order": "none"}, "notes_on_the_results": {"notes": ["ε∞ is 2.68 and ε₀ is 3.80, and 1/ε∞ − 1/ε₀, as a mean over directions, is 0.110. The longitudinal polar modes that screen most lie between 11 and 156 meV. One mean stands for them only roughly.", "Electrons, at the zone-boundary point k = (1, 0, 0): the conductivity mass is 4.3, and α uses ⟨√m⟩² = 4.4. Summed over the polar modes, α is 5.63, and with a mean phonon of 29 meV the length √(ħ/2mω) is 5.5 Å. The polaron is bound by 181 meV, and its mass is 30. With the band's anisotropy, the coupling adds to the polaron's mass, to first order, as α = 6.49 would in a round band. By direction and band, the masses run from about 2.7 to 17 or more, so one mass stands for them only roughly. The polaron's binding and mass count as no value, since so strongly coupled a carrier may well trap itself and hop, which a large polaron's model doesn't describe.", "Holes, at the zone-boundary point k = (0.5, 0.5, 0): the conductivity mass is 11, and α uses ⟨√m⟩² = 15. Summed over the polar modes, α is 9.95, and with a mean phonon of 29 meV the length √(ħ/2mω) is 3.0 Å. The polaron is bound by 394 meV, and its mass is 2500. With the band's anisotropy, the coupling adds to the polaron's mass, to first order, as α = 15.37 would in a round band. By direction and band, the masses run from about 4.1 to 91 or more, so one mass stands for them only roughly. The polaron's binding and mass count as no value, since so strongly coupled a carrier may well trap itself and hop, which a large polaron's model doesn't describe.", "Each band within 0.12 eV of an edge is calculated out to 0.4 Å⁻¹ from it, and interpolated smoothly between the calculated directions. The conductivity mass is from the carriers' mean squared speed in those bands, by Boltzmann's weights. Their kT is set to two fifths of the phonons' energy, so that a parabolic band's current would be carried at that energy.", "For the coupling and the range of masses, a band is taken as a parabola in each direction, which understates α and the polaron's mass where it flattens further out. Where it doesn't reach the phonons' energy, the parabola is fitted where it comes nearest to that, and is rough. In the coupling, a split-off band counts by its Boltzmann factor at 300 K, or is left out if it's over 0.04 eV away and flat in some direction. A polaron's mass is the conductivity mass times the factor that Feynman's whole solution gives for the ellipsoid that best fits its band.", "The lowest vibration at Γ, at 39 cm⁻¹, is too near zero to tell whether the crystal would distort.", "The remaining notes are on the crystal's structure and ground state.", "Its volume ends 7% smaller than in the measured structure from which it began. The calculation leaves out thermal and zero-point expansion."]}, "run_times": {"this_property": ["r²SCAN+rVV10 finite-difference Γ-point phonons with their ground state (43 atoms, 25 k-points): 17 min on 16 vCPUs (Intel Xeon).", "r²SCAN DFPT permittivity and Born charges with their ground state (43 atoms, 25 k-points, further k-points of its own for the field's response): 15 s on 16 vCPUs (AMD EPYC).", "r²SCAN+rVV10 single point with band energies, 2 runs (43 atoms, 25 k-points): 65 s (bands at 105 k-points) and 2.0 min (bands at 189 k-points) on 16 vCPUs (Intel Xeon).", "Together these used 5.4 vCPU-hours."]}}